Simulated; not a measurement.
{"formula": "Sc6Bi3Sb2Te", "space_group": "C2/m", "property": "electric field gradients and quadrupole couplings", "method": {"name": "r²SCAN+rVV10", "program": "dft", "known_error": "In our tests on 74 crystals, 83 quadrupole couplings of various elements lay typically 10% from the measured ones, and within 25% four times in five, though small ones can be far off."}, "notes": ["The gradients are for atoms at rest. Vzz is the tensor's principal value of largest size. A coupling is the size of eQVzz/h, for the isotope's tabulated quadrupole moment Q (Stone, IAEA, INDC(NDS)-0833, 2021, and for Bi arXiv:2503.19488). A site's number counts its element's sites in the structure's order. The gradients are calculated with harder PAW data than usual, which can change the gradients at elements other than Bi by about a tenth.", "Spin–orbit coupling is left out, which can move the gradients at and beside Bi, Sb and Te. In our tests it moved some heavy elements' by next to nothing, and Bi's in Bi₂Se₃ by over half."], "caution": "Some of these results are doubtful; see the notes after them.", "structure": {"cell": {"a": 18.255, "b": 4.186, "c": 8.372, "beta": 103.25}, "sites": [["Sc", "4i", 0.1684, 0, 0.5891], ["Sc", "4i", 0.1687, 0, 0.0796], ["Sc", "4i", 0.4977, 0, 0.2461], ["Bi", "2a", 0, 0, 0], ["Bi", "4i", 0.3349, 0, 0.6668], ["Sb", "4i", 0.3335, 0, 0.1674], ["Te", "2c", 0, 0, 0.5]], "relaxed_in": "r²SCAN+rVV10", "starting_structure": "a calculated one from the Alexandria database"}, "values": {"sites": {"Sc1": {"Vzz_1e21_V_per_m2": 1.24, "asymmetry": 0.04, "isotope": "45Sc", "quadrupole_coupling_size_MHz": 6.6, "highest_NQR_line_MHz": 1.41}, "Sc2": {"Vzz_1e21_V_per_m2": 0.08, "asymmetry": 0.5, "isotope": "45Sc", "quadrupole_coupling_size_MHz": 0.424, "highest_NQR_line_MHz": 0.088}, "Sc3": {"Vzz_1e21_V_per_m2": -1.15, "asymmetry": 0.06, "isotope": "45Sc", "quadrupole_coupling_size_MHz": 6.11, "highest_NQR_line_MHz": 1.31}, "Bi1": {"Vzz_1e21_V_per_m2": 4.55, "asymmetry": 0.03, "Vzz_axis": "towards a neighbouring Sc", "isotope": "209Bi", "quadrupole_coupling_size_MHz": 46.5, "highest_NQR_line_MHz": 7.74}, "Bi2": {"Vzz_1e21_V_per_m2": -1.74, "asymmetry": 0.07, "Vzz_axis": "towards a neighbouring Sc", "isotope": "209Bi", "quadrupole_coupling_size_MHz": 17.8, "highest_NQR_line_MHz": 2.96}, "Sb": {"Vzz_1e21_V_per_m2": -0.45, "asymmetry": 0.29, "isotope": "121Sb", "quadrupole_coupling_size_MHz": 5.91, "highest_NQR_line_MHz": 1.74}, "Te": {"Vzz_1e21_V_per_m2": -1.13, "asymmetry": 0.71}}}, "ground_state": {"method": "r²SCAN+rVV10", "program": "dft", "energy_above_hull_meV_per_atom": 12, "magnetic_order": "none"}, "notes_on_the_results": {"notes": ["At Bi1, a coarser mesh of k-points changes the gradient by 7%.", "At Bi2, a coarser mesh of k-points changes the gradient by 13%.", "By Löwdin's projections, Bi1's p orbital along the axis of Vzz holds 1.34 electrons, and the two across it 1.35 each on average; Bi2's p orbital along the axis of Vzz holds 1.35 electrons, and the two across it 1.35 each on average. These counts move charge from anions to cations, so they compare only between sites with like neighbours, and to about 0.03 electron. In our tests an imbalance of under 0.2 electron followed the gradient poorly.", "At Sc1, Sc2, Sc3, Sb and Te, a coarser mesh of k-points may change the gradient by up to a quarter, or by 0.04 × 10²¹ V/m² where it is small."]}, "run_times": {"this_property": ["r²SCAN+rVV10 single point with electric field gradients, 2 runs (12 atoms, 800 eV cutoff): 47 s (288 k-points) and 73 s (648 k-points) on 16 vCPUs (AMD EPYC).", "r²SCAN+rVV10 single point (12 atoms, 288 k-points): 26 s on 16 vCPUs (AMD EPYC).", "Together these used 39 vCPU-minutes."]}}